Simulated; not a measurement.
{"formula": "Cs2TeBr2F4", "space_group": "I4/mmm", "property": "effective masses", "method": {"name": "r²SCAN+rVV10 without spin–orbit coupling or phonons, as the bare bands' conductivity masses, averaged over each edge's carriers at 300 K", "program": "The DFT code and BoltzTraP2 26.3.1", "known_error": "In our tests against HSE06 with spin–orbit coupling, r²SCAN's mean masses were 8% off for the electrons of 12 semiconductors and 13% off for the holes of nine, which were mostly too light."}, "notes": ["A carrier's mass is the harmonic mean over directions.", "The distance to the next band is the least at one k-point, among the states within 0.1 eV of the edge.", "Spin–orbit coupling on its heavy atoms can change the masses markedly.", "Values are capped at 50 mₑ. A heavier mass is only rough, and the interpolation's noise can make it far too light.", "Coordinates of k are in the reciprocal axes of the conventional cell.", "The remaining notes are on the crystal's structure and ground state.", "The gap of a halide in r²SCAN+rVV10 is typically 25 to 35% too narrow, by our tests."], "values": {"electron_mass_mₑ": 0.79, "electron_masses_by_direction_mₑ": {"in the ab plane": "over 50", "along c": 0.26}, "electron_density_of_states_mass_mₑ": 6.4, "effective_density_of_conduction_states_at_300_K_per_cm3": 4e+20, "conduction_bottom_at": "zone-boundary point k = (0.5, 0.5, 0.5)", "distance_to_the_next_conduction_band_eV": 1.79, "hole_mass_mₑ": 1.2, "hole_masses_by_direction_mₑ": {"in the ab plane": 12, "along c": 0.41}, "hole_density_of_states_mass_mₑ": 4.4, "effective_density_of_valence_states_at_300_K_per_cm3": 2.3e+20, "valence_top_at": "zone-boundary point k = (0.5, 0.5, 0.5)", "distance_to_the_next_valence_band_eV": 1.28}, "structure": {"cell": {"a": 7.559, "c": 9.588}, "sites": [["Cs", "4d", 0, 0.5, 0.25], ["Te", "2a", 0, 0, 0], ["Br", "4e", 0, 0, 0.2897], ["F", "8i", 0.2721, 0, 0]], "relaxed_in": "r²SCAN+rVV10", "starting_structure": "a calculated one, made by putting other elements into a structure from the Materials Project or the Crystallography Open Database and relaxing it with the learned potential PET-OMat"}, "ground_state": {"method": "r²SCAN+rVV10", "program": "dft", "energy_above_hull_meV_per_atom": 91, "magnetic_order": "none"}, "notes_on_the_results": {"notes": ["Electrons, whose edge lies at the zone-boundary point k = (0.5, 0.5, 0.5): 71 mₑ in the ab plane and 0.26 along c, with a harmonic mean of 0.79. Their density-of-states mass, with all bands and valleys, is 6.38 mₑ. At the edge's own wavevector, the next band lies 1.90 eV higher. Among the states within 0.1 eV of the edge, that vertical distance falls to about 1.79 eV."]}, "run_times": {"this_property": ["r²SCAN+rVV10 single point with band energies (9 atoms, 45 k-points, bands at 27 k-points): 10 s on 4 vCPUs (Intel Xeon).", "r²SCAN+rVV10 single point with band energies, 5 runs (9 atoms, 45 k-points): from 10 s (bands at 260 k-points) to 22 s (bands at 255 k-points) on 16 vCPUs (Intel Xeon), summing to 85 s.", "BoltzTraP2, band interpolation and Boltzmann transport (9 atoms, 2 bands, 665 irreducible k-points): 14 s on 4 vCPUs (AMD EPYC).", "Together these used 24 vCPU-minutes."]}}